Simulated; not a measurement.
{"formula": "Ti5Si3O", "space_group": "P6_3/mcm", "property": "electric field gradients and quadrupole couplings", "method": {"name": "r²SCAN", "program": "dft", "known_error": "In our tests on 74 crystals, 83 quadrupole couplings of various elements lay typically 10% from the measured ones, and within 25% four times in five, though small ones can be far off."}, "notes": ["The gradients are for atoms at rest. Vzz is the tensor's principal value of largest size. A coupling is the size of eQVzz/h, for the isotope's tabulated quadrupole moment Q (Stone, IAEA, INDC(NDS)-0833, 2021). A site's number counts its element's sites in the structure's order."], "caution": "Some of these results are doubtful; see the notes after them.", "structure": {"cell": {"a": 7.408, "c": 5.119}, "sites": [["Ti", "4d", "1/3", "2/3", 0], ["Ti", "6g", 0.2373, 0, 0.25], ["Si", "6g", 0.5923, 0, 0.25], ["O", "2b", 0, 0, 0]], "relaxed_in": "r²SCAN", "starting_structure": "a guess, made by putting other elements into another crystal's structure, and relaxing or resizing it with learned potentials"}, "values": {"sites": {"Ti1": {"Vzz_1e21_V_per_m2": -1.72, "asymmetry": 0.0, "Vzz_axis": "along c (towards a neighbouring Ti)", "isotope": "49Ti", "quadrupole_coupling_size_MHz": 10.3, "highest_NQR_line_MHz": 2.21}, "Ti2": {"Vzz_1e21_V_per_m2": -2.64, "asymmetry": 0.62, "Vzz_axis": "at right angles to c", "isotope": "49Ti", "quadrupole_coupling_size_MHz": 15.8, "highest_NQR_line_MHz": 3.24}, "Si": {"Vzz_1e21_V_per_m2": 4.0, "asymmetry": 0.79}, "O": {"Vzz_1e21_V_per_m2": -2.06, "asymmetry": 0.0, "isotope": "17O", "quadrupole_coupling_size_MHz": 1.27, "highest_NQR_line_MHz": 0.382}}}, "ground_state": {"method": "r²SCAN", "program": "dft", "energy_above_hull_meV_per_atom": 0, "magnetic_order": "none"}, "notes_on_the_results": {"notes": ["At Si and O, a coarser mesh of k-points may change the gradient by up to a quarter, or by 0.04 × 10²¹ V/m² where it is small."]}, "run_times": {"this_property": ["r²SCAN single point with electric field gradients (18 atoms, 1,053 k-points): 8 s on 16 vCPUs (AMD EPYC).", "r²SCAN single point with electric field gradients (18 atoms, 490 k-points): 18 s on 4 vCPUs (AMD EPYC).", "Together these used 3.3 vCPU-minutes."]}}